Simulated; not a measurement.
{"step": "Ir(MeCp)(cod)* + O* → Ir(cyclo[CCH2CH2CHCHCH2CH2CH])(MeCp)* + OH*", "abbreviations": {"MeCp": "methylcyclopentadienyl, C6H7", "cod": "1,5-cyclooctadiene, C8H12"}, "face": "Ir(100)", "about": "Part of a network of reactions for the thermal atomic layer deposition of Ir on itself. The slab was cut from the crystal at rev-vdW-DF2's lattice (a = 3.859 Å), and is 7.7 Å thick, with its lowest 60% of atoms held. In rev-vdW-DF2 its surface energy is 22% above that of the lowest face that was tried, (111). In rev-vdW-DF2's tests of this slab with Cl, CO and an adatom, a finer k-mesh than the energies' moved an energy of adsorption by up to 0.009 eV (0.5%), a wider cell (where the site was the same) by 0.02 eV (0.9%), and more held layers by 0.06 eV (3.3%), where the percentages are of those energies' mean size. This face is as it was cut. A real clean Ir(100) takes on a denser, nearly hexagonal top layer, which many adsorbates undo, and which wasn't calculated.", "method": "Plane-wave PAW DFT in our DFT code. rev-vdW-DF2 made the structures and vibrations, from starts that learned potentials proposed, and r²SCAN+rVV10, optB88-vdW and RPBE are single points on those structures. optB88-vdW is close kin to rev-vdW-DF2, so their agreement shows little, and RPBE has no dispersion, so it binds large fragments too weakly. A star marks what is adsorbed. Each fragment is alone in its cell on a clean face, where a film that grows is crowded and rough. Energies are electronic, with no zero-point energy unless they say so. The slab is Ir125, with its lowest 75 atoms held, in a cell of 1.86 nm² by 27.5 Å, with a dipole correction. Its k-mesh is 2×2 shifted for structures and 3×3 shifted for energies, which are extrapolated from a Gaussian smearing of 0.2 eV. Each energy had a search for lower electronic states. rev-vdW-DF2's also tested for a magnet, and the other methods have spin only where it found one. Wavenumbers are with the slab held still, so by the reduced mass the stretch of a bond to one of its atoms is too low, by up to about half where that atom is much the lighter. Reactants and products are each at their lowest found, and apart, from runs that aren't among those timed here. For a metal complex that any cycle doses, a whole silane, H2, O2, O3 and N2O, that is only among the forms in which it lands from the gas. Atoms count as bonded within 1.22 times the sum of their covalent radii plus 0.1 Å, and hollows of different stacking aren't told apart.", "search": "The learned potential PET-MAD began 18 scans and 40 guesses with the bonds half made, and refined the lowest, which it also tried at 24 other places. Another learned potential climbed from 32 copies of the lowest tops. DFT tried 2 of the lowest paths, and a lower one may exist. Moves between sites and conformers are taken to be faster than the step. One calculator jumped between all these structures, which is the likely cause of any warning on its trajectory's energy.", "known_errors": ["Against 15 barriers of small molecules on Ru, Rh, Ir and NiAl, derived from measurements (three are those of functionals that match molecular beams, one of them RPBE), the mean absolute error was 0.41 eV (46% of the mean size) in rev-vdW-DF2, 0.50 (55%) in r²SCAN+rVV10, 0.35 (39%) in optB88-vdW and 0.16 (18%) in RPBE. On average rev-vdW-DF2 put the 7 from the gas 0.56 eV (77%) too low, the 5 splittings on the surface 0.29 eV (31%) too low and the 3 recombinations 0.28 eV (22%) too high. In rev-vdW-DF2, 29 differences between them of over 0.2 eV (0.87 on average) were 58% off, and 86% had the right sign. So rev-vdW-DF2 missed our pass mark (0.2 eV and 25%, with differences under 50% off and 85% right in sign). RPBE met it. Trends between faces are barely tested. No measured case had a halogen, a precursor or a large ligand, or was on Mo or a silicide.", "In all 26 whole reactions that were checked against tabulated enthalpies (of metal halides, carbonyls and RuO₄), all four methods put the way from the gaseous precursor to the film too far uphill, by a mean 1.6 to 1.9 eV a molecule (47% to 57% of the mean size). Their spread doesn't show this error, and how it's shared among the steps is unknown.", "A random 162 steps were searched again on PET-MAD alone, about three times as hard and from another seed. In rev-vdW-DF2 its top was over 0.1 eV lower (about 14% of a typical barrier) in 24, and that much higher in 11. Only 10 of the lower ones were converged saddles that lead to the products, and those were at most 0.5 eV lower.", "As a test of the program alone, VASP made r²SCAN+rVV10 single points on the same structures for 1099 steps of smaller fragments without spin. Its barriers differed from our DFT code's by a mean 0.004 eV (0.6% of their mean size), and by at most 0.03."], "outcome": "The top is a saddle that was converged on DFT's forces, with a negative curvature along its mode. DFT relaxations from its two sides gave the structures before and after it. Those could stop at 0.05 eV/Å, so either may be a shelf and no true minimum.", "top_above_the_reactants_eV": {"rev-vdW-DF2": 0.68, "r²SCAN+rVV10": 0.68, "optB88-vdW": 0.64, "RPBE": 0.96, "range": "0.32 eV, 43% of their mean size (0.04 eV without RPBE)"}, "reaction_energy_eV": {"rev-vdW-DF2": -3.48, "r²SCAN+rVV10": -3.88, "optB88-vdW": -3.28, "RPBE": -2.07, "range": "1.81 eV, 57% of their mean size (0.60 eV without RPBE)", "signs": "agree"}, "rates": {"about": "By transition-state theory, at kT/h over the highest in free energy of the top and the two sides, with no tunnelling, diffusion or count of equivalent paths. Where two fragments meet, a constant is per site, and is to be multiplied by both coverages. The adsorbate's atoms vibrate harmonically on a rigid slab, with imaginary modes and those under 50 cm⁻¹ raised to that, which understates the entropy of what is loosely bound.", "°C": [200, 300, 400], "forward": {"rev-vdW-DF2_zero_point_change_to_the_top_eV": -0.16, "rev-vdW-DF2_prefactor_over_the_top_at_300_°C_per_s": "4.8e+12", "log10_rate_constant_per_s": {"rev-vdW-DF2": [7.1, 8.1, 8.9], "r²SCAN+rVV10": [7.1, 8.1, 8.8], "optB88-vdW": [7.6, 8.5, 9.2], "RPBE": [4.1, 5.6, 6.7], "range": [3.5, 2.9, 2.5], "range_without_RPBE": [0.5, 0.4, 0.4]}}, "backward": {"rev-vdW-DF2_zero_point_change_to_the_top_eV": -0.15, "rev-vdW-DF2_prefactor_over_the_top_at_300_°C_per_s": "4.7e+14", "log10_rate_constant_per_s": {"rev-vdW-DF2": [-28.1, -20.6, -15.3], "r²SCAN+rVV10": [-32.4, -24.1, -18.3], "optB88-vdW": [-25.5, -18.4, -13.4], "RPBE": [-16.1, -10.6, -6.8], "range": [16.3, 13.5, 11.5], "range_without_RPBE": [6.9, 5.7, 4.9]}}}, "in_rev-vdW-DF2": {"apart": {"Ir(MeCp)(cod)*": "C to 1 Ir (×3)", "O*": "O to 2 Ir", "Ir(cyclo[CCH2CH2CHCHCH2CH2CH])(MeCp)*": "Ir to 4 Ir; C to 1 Ir (×5)", "OH*": "O to 2 Ir"}, "along_the_path": {"before": {"eV_against_the_top_on_the_structures_mesh": -0.43, "parting_C25–H26_Å": 1.18, "forming_H26–O35_Å": 2.19, "bonded": "C to 1 Ir; O to 2 Ir"}, "top": {"eV_against_the_top_on_the_structures_mesh": 0.0, "parting_C25–H26_Å": 1.42, "forming_H26–O35_Å": 1.31, "bonded": "H to 1 Ir; C to 1 Ir; O to 2 Ir"}, "after": {"eV_against_the_top_on_the_structures_mesh": -0.5, "parting_C25–H26_Å": 2.33, "forming_H26–O35_Å": 0.99, "bonded": "H to 1 Ir; C to 1 Ir; O to 2 Ir"}}, "at_the_top": {"bonds_to_the_slab_Å": {"H23–Ir(s)": [1.96], "C25–Ir(s)": [2.17], "O35–Ir(s)": [2.02, 2.02]}, "own_bonds_Å": {"Ir1–C6": 2.3, "C2–C6": 1.49, "Ir1–C7": 2.34, "C6–C7": 1.42, "Ir1–C9": 2.29, "C7–C9": 1.43, "Ir1–C11": 2.19, "C9–C11": 1.43, "Ir1–C13": 2.16, "C6–C13": 1.44, "C11–C13": 1.45, "Ir1–C15": 2.14, "Ir1–C17": 2.12, "C15–C17": 1.44, "C17–C19": 1.51, "C19–C22": 1.53, "C22–H23": 1.15, "Ir1–C25": 2.28, "C22–C25": 1.53, "Ir1–C27": 2.09, "C25–C27": 1.48, "C27–C29": 1.52, "C15–C32": 1.53, "C29–C32": 1.54}, "bader_charge_e": -0.28, "bader_charges_e": {"Ir1": 0.61, "C2": 0.05, "C6": -0.06, "C7": -0.08, "C9": -0.09, "C11": -0.09, "C13": -0.12, "C15": -0.08, "C17": -0.08, "C19": 0.05, "C22": 0.02, "C25": -0.36, "C27": -0.1, "C29": 0.05, "C32": 0.05, "O35": -0.88}, "work_function_eV": {"clean": 5.81, "with_it": 4.41}, "d_band_centre_of_the_bonded_atoms_when_clean_eV": -2.03, "largest_move_of_a_slab_atom_Å": 0.13, "wavenumbers_cm-1": "1380i 29 32 41 46 68 90 103 120 153 163 174 191 193 265 273 287 310 317 323 349 372 381 395 427 483 500 538 546 566 585 592 613 667 689 774 802 805 810 813 827 833 847 877 887 890 896 914 924 956 964 970 986 996 1000 1019 1027 1037 1040 1076 1121 1152 1160 1175 1188 1204 1208 1217 1254 1255 1285 1295 1299 1316 1322 1327 1342 1347 1368 1371 1407 1420 1427 1434 1442 1454 1467 2341 2732 2876 2902 2938 2946 2953 2961 2963 2987 2994 3000 3021 3022 3071 3098 3115 3148", "structure_Å": "Ir1 0.00 0.00 3.95; C2 1.48 -3.00 4.60; H3 1.99 -3.06 3.62; H4 2.17 -2.54 5.32; H5 1.28 -4.03 4.93; C6 0.21 -2.23 4.49; C7 -0.63 -2.17 3.34; H8 -0.41 -2.64 2.38; C9 -1.79 -1.38 3.62; H10 -2.60 -1.17 2.92; C11 -1.70 -0.93 4.98; H12 -2.43 -0.35 5.52; C13 -0.44 -1.44 5.50; H14 -0.07 -1.29 6.52; C15 0.52 1.56 5.31; H16 0.12 1.29 6.30; C17 1.70 0.86 4.90; H18 2.14 0.15 5.61; C19 2.68 1.44 3.92; H20 3.32 2.21 4.40; H21 3.36 0.64 3.59; C22 2.00 2.04 2.68; H23 2.81 1.97 1.87; H24 1.83 3.13 2.73; C25 0.74 1.32 2.23; H26 1.19 -0.02 2.07; C27 -0.56 1.68 2.85; H28 -1.45 1.43 2.23; C29 -0.74 2.97 3.63; H30 -1.79 3.02 3.94; H31 -0.57 3.85 2.97; C32 0.18 2.98 4.86; H33 -0.32 3.51 5.69; H34 1.11 3.54 4.66; O35 1.70 -1.09 1.50; Ir(s) 3.15 1.55 -0.01; Ir(s) 0.40 1.51 0.10; Ir(s) 0.30 -1.23 0.05; Ir(s) 3.16 -1.20 0.11"}}, "notes": ["Ir(MeCp)(cod)* is taken as it lands from the gas, with no full bond from its Ir to the slab. A form with one may be much lower, and may be the one in which it lands on another face.", "Whatever has over nine atoms other than H is in a wider cell than the rest. Each energy is taken against its own cell's clean slab."], "doubts": ["Some of these results are doubtful; see the notes after them."], "notes_on_the_results": {"doubts": ["Ir(cyclo[CCH2CH2CHCHCH2CH2CH])(MeCp)* has a ring that lies on the slab, and holds its Ir by only one carbon, so it's well on the way to splitting."]}, "run_times": ["a search for a fragment's poses with the learned potential PET-MAD (159 atoms): 2,670 s on 16 vCPUs (Intel Xeon).", "a search for a step's saddles with the learned potential PET-MAD (160 atoms): 3,377 s on 16 vCPUs (Intel Xeon).", "rev-vdW-DF2 search for a saddle and its ends in our DFT code, with the learned potential PET-MAD choosing the steps (160 atoms): 3,315 s on 16 vCPUs (AMD EPYC).", "rev-vdW-DF2 relaxation of a slab in our DFT code (125 atoms): 186 s on 16 vCPUs (Intel Xeon).", "a run of our DFT code that needed more memory, 2 runs (125 to 160 atoms): 365 to 439 s each on 16 vCPUs (Intel Xeon).", "rev-vdW-DF2 single point on a slab in our DFT code, with a search for lower electronic states, 2 runs (125 to 160 atoms): 872 to 1,316 s each on 32 vCPUs (Intel Xeon).", "r²SCAN+rVV10 single point on a slab in our DFT code, with a search for lower electronic states, 2 runs (125 to 160 atoms): 503 to 524 s each on 16 vCPUs (AMD EPYC).", "optB88-vdW single point on a slab in our DFT code, with a search for lower electronic states, 2 runs (125 to 160 atoms): 178 to 232 s each on 16 vCPUs (AMD EPYC).", "RPBE single point on a slab in our DFT code, with a search for lower electronic states, 2 runs (125 to 160 atoms): 165 to 331 s each on 16 vCPUs (AMD EPYC, Intel Xeon).", "rev-vdW-DF2 single point on a slab in our DFT code, with a search for lower electronic states (125 atoms): 92 s on 16 vCPUs (AMD EPYC).", "searches for saddles and their ends with a learned potential, and not DFT (160 atoms): 14 s on one shared H100.", "rev-vdW-DF2 force constants of an adsorbate by finite differences in our DFT code, 6 runs (160 atoms): 2,046 to 3,758 s each on 16 vCPUs (AMD EPYC, Intel Xeon)."]}